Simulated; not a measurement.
{"formula": "ScHf2Zr3N6", "space_group": "C2/m", "property": "surface energy and work function", "of": {"face": "(0 0 1)", "termination": "half a plane of Zr, with 3 N at 1.37 Å beneath it as cut"}, "method": {"name": "r²SCAN on a slab", "program": "dft", "known_error": "In our r²SCAN tests, work functions were 0.2 eV too low on average and up to 0.7 (37 faces of 16 crystals), and five elements' mean surface energies within 21% of measurement; compounds' are untested."}, "notes": ["The surface stress is rough: in our test on one face of a metal, it went from 0.8 to 1.9 N/m with the mesh and the thickness.", "The cut leaves half of one plane on each side, and a face that ends in a whole plane can have very different values.", "The cut breaks 33.6 Zr–N (2.29 to 2.31 Å), 22.4 Hf–Zr (3.22 to 3.24 Å), 22.4 Zr–Zr (3.15 to 3.24 Å) and 11.2 Sc–Zr (3.21 to 3.22 Å) bonds per nm², for the two new faces together.", "The slab is bare and stoichiometric. A learned potential (PET-OMat) chose its cut and starting positions, from which r²SCAN relaxed it. A reconstruction may have been missed, and no other thickness was tried.", "The values leave out spin–orbit coupling."], "structure": {"cell": {"a": 5.562, "b": 9.629, "c": 5.593, "beta": 109.36}, "sites": [["Sc", "2a", 0, 0, 0], ["Hf", "4g", 0, 0.3337, 0], ["Zr", "2d", 0, 0.5, 0.5], ["Zr", "4h", 0, 0.1635, 0.5], ["N", "4i", 0.2542, 0, 0.7616], ["N", "8j", 0.2478, 0.1675, 0.2422]], "relaxed_in": "r²SCAN", "starting_structure": "a calculated one from the Alexandria database", "slab": {"atoms": 48, "thickness_A": 10.6, "surface_cell": {"a": 5.56, "b": 9.63, "gamma": 90.0}}}, "values": {"surface_energy_J_per_m2": 3.0, "work_function_eV": 3.82, "tensile_surface_stress_averaged_over_directions_N_per_m": 0.8, "outer_atoms_move_out_from_slab_middle_A": {"Zr": -0.22}}, "ground_state": {"method": "r²SCAN", "program": "dft", "energy_above_hull_meV_per_atom": 23, "magnetic_order": "none"}, "notes_on_the_results": {"notes": ["Another cut of this face gives 2.89 J/m²."]}, "run_times": {"this_property": ["The learned potential PET-OMat, first guess at the structure, which DFT may not use (12 atoms): 7 s on 4 vCPUs (Intel Xeon).", "The learned potential PET-OMat, screening and relaxations of candidate slabs, 3 runs (at most 112 atoms): from 15 s (1 face) to 4.0 min (17 faces) on 16 vCPUs (AMD EPYC), summing to 5.0 min.", "r²SCAN relaxation in a fixed cell, 4 runs (cell with vacuum): from 87 s (60 atoms, 24 k-points, 6 steps) to 2.6 min (60 atoms, 20 k-points, 7 steps) on 16 vCPUs (Intel Xeon), summing to 8.0 min.", "r²SCAN single point, 8 runs: from 76 s (12 atoms, 1,392 k-points) to 2.9 min (48 atoms, 60 k-points, cell with vacuum) on 16 vCPUs (Intel Xeon), summing to 16 min.", "Together these used 7.8 vCPU-hours.", "These runs were for 4 cuts of its faces together."]}}